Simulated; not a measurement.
{"formula": "BaPdP2", "space_group": "Cmcm", "property": "relaxed structure and formation energy", "method": {"name": "r²SCAN", "program": "dft", "known_error": "On compounds other than oxides and halides in our tests, it missed measured formation enthalpies by 0.06 eV per atom and volumes by 1.6% on average. Its competing phases and elements may have used any of our builds. Put on one zero, their energies agreed within 0.13 meV per atom in nine of ten, but about one magnetic run in fifty ended in another state."}, "notes": ["A learned potential took the relaxation's first steps, and DFT finished it. No distortion of lower symmetry was looked for, except any that an order of spins or orbitals brings, so the crystal may be unstable against one.", "The hull is built from a list of measured and predicted phases of these elements, in the same method. Most of those were relaxed by a learned potential and then loosely by DFT, which in a few left the potential's cell as it was.", "In our tests the cohesive energies of 22 transition metals missed by 0.4 eV per atom on average, and a compound carries its elements' errors in proportion.", "The states at the Fermi level are averaged over about 0.1 eV.", "A label such as P1 counts that element's sites, in the structure's order.", "The formation energy is relative to bcc Ba, fcc Pd (ferromagnetic in r²SCAN, unlike the real metal; the moments lower that metal by about 10 meV per Pd atom) and black P (measured enthalpies usually start from red P or else from white P, which lies higher)."], "structure": {"cell": {"a": 4.63, "b": 16.819, "c": 4.368}, "sites": [["Ba", "4c", 0, 0.104, 0.25], ["Pd", "4c", 0, 0.3109, 0.25], ["P", "4c", 0, 0.4659, 0.25], ["P", "4c", 0, 0.7512, 0.25]], "relaxed_in": "r²SCAN", "before_relaxation": {"source": "a calculated one from the Alexandria database", "space_group": "Cmcm", "cell": {"a": 4.649, "b": 16.79, "c": 4.412}, "sites": [["Ba", "4c", 0, 0.1047, 0.25], ["Pd", "4c", 0, 0.313, 0.25], ["P", "4c", 0, 0.4667, 0.25], ["P", "4c", 0, 0.7503, 0.25]]}}, "values": {"formation_energy_eV_per_atom": -0.876, "energy_above_hull_meV_per_atom": 118, "cohesive_energy_eV_per_atom": 4.1, "band_gap_eV": 0.0, "states_at_fermi_level_per_eV_per_atom": 0.31, "unenhanced_sommerfeld_coefficient_mJ_per_K2_per_mol_of_atoms": 0.72, "density_g_per_cm3": 5.97, "volume_Å3_per_atom": 21.26, "magnetic_order": "none", "dimensions_of_bonding": 3, "is_polar": false, "nearest_neighbours_Å": {"Pd–P": 2.42, "P–P": 2.47, "Ba–P": 3.27}, "neighbours": {"Ba": "10 P (2 at 3.27, 2 at 3.28 and 6 at 3.39 Å)", "Pd": "5 P (2 at 2.42, 2 at 2.52 and 1 at 2.61 Å) [distorted PdP₅ square pyramid]", "P1": "2 P at 2.47 Å, 1 Pd at 2.61 Å and 6 Ba (2 at 3.28 and 4 at 3.39 Å)", "P2": "4 Pd (2 at 2.42 and 2 at 2.52 Å) and 4 Ba (2 at 3.27 and 2 at 3.39 Å)"}, "shortest_distances_of_other_pairs_Å": {"Ba–Pd": 3.48, "Pd–Pd": 3.79}, "lowest_mixture_of_other_formulas": [{"formula": "BaPd2P3", "space_group": "P2_1/c", "share_of_atoms": 0.5, "formation_energy_eV_per_atom": -0.861, "structure_is_by_analogy": true}, {"formula": "Ba2PdP3", "space_group": "P2_1/c", "share_of_atoms": 0.5, "formation_energy_eV_per_atom": -1.082, "structure_is_from": "the Materials Project"}], "energy_above_that_mixture_meV_per_atom": 96}, "notes_on_the_results": {"notes": ["Through its 10 P, Ba shares faces with 6 Ba and 5 Pd, edges with 8 Ba, and corners with 4 Ba and 6 Pd. Through its 5 P, Pd shares faces with 5 Ba, edges with 4 Pd, and corners with 6 Ba and 4 Pd (Pd–P–Pd 129 to 133°).", "The crystal lies 118 meV per atom above another structure of this formula, one from our own calculations in space group Cmcm too but with its atoms arranged differently. That structure has a formation energy of −0.993 eV per atom and 23.9 Å³ per atom, and is listed with 8 atoms in its primitive cell. On its own mesh of k-points, that structure's gap is zero in r²SCAN.", "The relaxed crystal is itself among the listed phases, one built by analogy with a form of BaPdAs₂.", "No lower state came from starting with parallel or opposed spins."]}, "run_times": {"relaxation_and_ground_state": ["The learned potential PET-MAD, first guess at the structure, which DFT may not use (8 atoms): 15 s on 4 vCPUs (Intel Xeon).", "r²SCAN single point, 9 runs (8 atoms): from 11 s (224 k-points, light settings) to 36 s (224 k-points, spin-polarised, light settings) on 4 vCPUs (Intel Xeon), summing to 2.5 min.", "r²SCAN single point, 4 runs (16 atoms, spin-polarised, light settings): from 10 s (120 k-points) to 21 s (144 k-points) on 16 vCPUs, summing to 52 s.", "r²SCAN relaxation, 2 runs (8 atoms, 5 steps): 11 s (280 k-points) and 13 s (512 k-points) on 16 vCPUs (Intel Xeon).", "r²SCAN single point with band energies (8 atoms, 280 k-points, bands at 238 k-points): 8 s on 16 vCPUs (Intel Xeon).", "Together these used 34 vCPU-minutes."]}}